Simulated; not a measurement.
{"series": "Scattering at the faces of Ir (fcc), with an ordered layer of H, with one on each of the face's smallest repeats", "what_changes": "the face", "about": "These values are gathered from the members' own records, and the series may have further members that aren't given here. A pair of members is compared in the methods that have both. The methods disagree on it if two put it in opposite orders, each by more than any stated margin, and it's otherwise too close to tell if one is within that margin. Signs are counted likewise. A percentage is null where the mean size is within the margin. Agreement between methods doesn't show that they're right.", "quantities": [{"quantity": "drift_lost", "methods_and_checks": ["Plane-wave PAW DFT in the DFT code gave the probabilities with which the face reflects each Bloch state at the Fermi level of a half-infinite crystal into each other one. Boltzmann's equation then gave what that costs a current along the face, with the crystal's own band velocities and one mean free path for all states. Nothing is fitted. Structures were relaxed in r²SCAN (with rVV10 under a sheet), in cells about 1 nm wide, but for steps and ordered layers. A learned potential first relaxed any defects and roughness, and annealed or melted any cover that was laid at random, which may have ordered. All methods share those structures. Faces and their endings were chosen by their geometry, and not by their energies. drift_lost is 0 for a face that keeps every electron's velocity along it, and 1 for a diffuse one, and it passes 1 where electrons are turned back. One minus it is the specularity that gives a thick film the same resistivity under Fuchs' boundary condition on this crystal's own Fermi surface. That isn't the one that the free-electron formula would fit, nor the share that keeps its wavevector. The added resistivity times the thickness is for one such face on a film that is much thicker than the mean free path, and doesn't depend on that path. Both are means over the current's directions in the face, unless one is named. A point defect's cross-section is the rise in drift_lost over the flat bare face's, times the area for each defect. The atoms are frozen. Left out are roughness on scales beyond the cell, any conduction by surface states or by a covering layer itself, collisions while an electron lingers at the face, and a thin film's own quantised bands. This method missed its lab check. The main method differed from 14 measured rises in resistivity of thin single-crystal films, of 6 elemental metals, by a factor of 1.8 on average (all too low), with a guessed roughness or cover and the other face diffuse. In the one magnet it was over fourfold too low. It differed from 12 measured effects of covering or roughening a face by a factor of 2.0 on average, and on differences between one metal's covers did hardly better than predicting none. Nearly all of those measurements are from one laboratory. No compound has a firm check. Earlier calculations of scattering at faces missed too. For adsorbates in eight small cells, a cutoff of 570 eV, a thicker slab and a denser self-consistent mesh each moved drift_lost by at most 1.5%, four times the summed k-points by at most 3% (but one bare face's by 7%), and a deeper and finer relaxation by at most 6%. Cells 1.5 times as wide moved it by at most 3% for four rough faces and by +13% for an oxidised one, and raised four lone adsorbates' cross-sections by 0 to 23%. A smearing of 0.2 eV can itself change a face's reflections. Quantum wave packets, in tight-binding models fitted to DFT, were run on wide unrelaxed films 4 to 10 nm thick, with a lifetime of 15 fs. Their rise over the bulk's resistivity was the following multiple of this model's for the same finite film: 1.07 to 1.4 for rough Cu(111) and Cu(100), 1.4 to 1.6 for rough Rh(111), 1.6 to 2.4 for rough Mo(100), 0.8 to 0.9 for flat Cu(111), 1.2 to 1.3 for flat Rh(111), and 1.6 to 1.9 for flat Mo(100). On flat Cu(100) they gave a rise of 2 to 4%, where this model gives under 0.5%."], "members": [{"member": "Ir(111)", "note": "It has one in each 6.4 Å². The layer's amount and order were imposed, and its stability wasn't tested. The layer was given the face's own period, so it can change no wavevector along it, as one with a moiré or with disorder could.", "r²SCAN": 0.452, "PBEsol": 0.474, "LAK": 0.431, "PBEsol+SOC": 0.472}, {"member": "Ir(100)", "note": "It has one in each 7.4 Å². The layer's amount and order were imposed, and its stability wasn't tested. The layer was given the face's own period, so it can change no wavevector along it, as one with a moiré or with disorder could.", "r²SCAN": 0.222, "PBEsol": 0.228, "LAK": 0.224, "PBEsol+SOC": 0.267}], "agreement": {"margin": 0.02, "all methods": {"on_each_member's_sign": {"agree": 2, "disagree": 0}, "on_each_pair's_order": {"agree": 1, "disagree": 0}}, "PBEsol against r²SCAN": {"on_each_member's_sign": {"agree": 2, "disagree": 0}, "on_each_pair's_order": {"agree": 1, "disagree": 0}, "mean_difference": 0.014, "mean_absolute_difference_as_percent_of_the_mean_size": 4.2, "mean_absolute_difference_in_changes_between_members_as_percent_of_their_mean_size": 7.0}, "LAK against r²SCAN": {"on_each_member's_sign": {"agree": 2, "disagree": 0}, "on_each_pair's_order": {"agree": 1, "disagree": 0}, "mean_difference": -0.0095, "mean_absolute_difference_as_percent_of_the_mean_size": 3.4, "mean_absolute_difference_in_changes_between_members_as_percent_of_their_mean_size": 10.0}, "PBEsol+SOC against r²SCAN": {"on_each_member's_sign": {"agree": 2, "disagree": 0}, "on_each_pair's_order": {"agree": 1, "disagree": 0}, "mean_difference": 0.0325, "mean_absolute_difference_as_percent_of_the_mean_size": 9.6, "mean_absolute_difference_in_changes_between_members_as_percent_of_their_mean_size": 10.9}}}, {"quantity": "one face's added resistivity times the film's thickness, in µΩ cm nm", "methods_and_checks": ["Plane-wave PAW DFT in the DFT code gave the probabilities with which the face reflects each Bloch state at the Fermi level of a half-infinite crystal into each other one. Boltzmann's equation then gave what that costs a current along the face, with the crystal's own band velocities and one mean free path for all states. Nothing is fitted. Structures were relaxed in r²SCAN (with rVV10 under a sheet), in cells about 1 nm wide, but for steps and ordered layers. A learned potential first relaxed any defects and roughness, and annealed or melted any cover that was laid at random, which may have ordered. All methods share those structures. Faces and their endings were chosen by their geometry, and not by their energies. drift_lost is 0 for a face that keeps every electron's velocity along it, and 1 for a diffuse one, and it passes 1 where electrons are turned back. One minus it is the specularity that gives a thick film the same resistivity under Fuchs' boundary condition on this crystal's own Fermi surface. That isn't the one that the free-electron formula would fit, nor the share that keeps its wavevector. The added resistivity times the thickness is for one such face on a film that is much thicker than the mean free path, and doesn't depend on that path. Both are means over the current's directions in the face, unless one is named. A point defect's cross-section is the rise in drift_lost over the flat bare face's, times the area for each defect. The atoms are frozen. Left out are roughness on scales beyond the cell, any conduction by surface states or by a covering layer itself, collisions while an electron lingers at the face, and a thin film's own quantised bands. This method missed its lab check. The main method differed from 14 measured rises in resistivity of thin single-crystal films, of 6 elemental metals, by a factor of 1.8 on average (all too low), with a guessed roughness or cover and the other face diffuse. In the one magnet it was over fourfold too low. It differed from 12 measured effects of covering or roughening a face by a factor of 2.0 on average, and on differences between one metal's covers did hardly better than predicting none. Nearly all of those measurements are from one laboratory. No compound has a firm check. Earlier calculations of scattering at faces missed too. For adsorbates in eight small cells, a cutoff of 570 eV, a thicker slab and a denser self-consistent mesh each moved drift_lost by at most 1.5%, four times the summed k-points by at most 3% (but one bare face's by 7%), and a deeper and finer relaxation by at most 6%. Cells 1.5 times as wide moved it by at most 3% for four rough faces and by +13% for an oxidised one, and raised four lone adsorbates' cross-sections by 0 to 23%. A smearing of 0.2 eV can itself change a face's reflections. Quantum wave packets, in tight-binding models fitted to DFT, were run on wide unrelaxed films 4 to 10 nm thick, with a lifetime of 15 fs. Their rise over the bulk's resistivity was the following multiple of this model's for the same finite film: 1.07 to 1.4 for rough Cu(111) and Cu(100), 1.4 to 1.6 for rough Rh(111), 1.6 to 2.4 for rough Mo(100), 0.8 to 0.9 for flat Cu(111), 1.2 to 1.3 for flat Rh(111), and 1.6 to 1.9 for flat Mo(100). On flat Cu(100) they gave a rise of 2 to 4%, where this model gives under 0.5%."], "members": [{"member": "Ir(111)", "note": "It has one in each 6.4 Å². The layer's amount and order were imposed, and its stability wasn't tested. The layer was given the face's own period, so it can change no wavevector along it, as one with a moiré or with disorder could.", "r²SCAN": 2.65, "PBEsol": 2.78, "LAK": 2.55, "PBEsol+SOC": 2.94}, {"member": "Ir(100)", "note": "It has one in each 7.4 Å². The layer's amount and order were imposed, and its stability wasn't tested. The layer was given the face's own period, so it can change no wavevector along it, as one with a moiré or with disorder could.", "r²SCAN": 1.65, "PBEsol": 1.67, "LAK": 1.68, "PBEsol+SOC": 2.05}], "agreement": {"margin": 0.3, "all methods": {"on_each_member's_sign": {"agree": 2, "disagree": 0}, "on_each_pair's_order": {"agree": 1, "disagree": 0}}, "PBEsol against r²SCAN": {"on_each_member's_sign": {"agree": 2, "disagree": 0}, "on_each_pair's_order": {"agree": 1, "disagree": 0}, "mean_difference": 0.075, "mean_absolute_difference_as_percent_of_the_mean_size": 3.5, "mean_absolute_difference_in_changes_between_members_as_percent_of_their_mean_size": 11.0}, "LAK against r²SCAN": {"on_each_member's_sign": {"agree": 2, "disagree": 0}, "on_each_pair's_order": {"agree": 1, "disagree": 0}, "mean_difference": -0.035, "mean_absolute_difference_as_percent_of_the_mean_size": 3.0, "mean_absolute_difference_in_changes_between_members_as_percent_of_their_mean_size": 13.0}, "PBEsol+SOC against r²SCAN": {"on_each_member's_sign": {"agree": 2, "disagree": 0}, "on_each_pair's_order": {"agree": 1, "disagree": 0}, "mean_difference": 0.345, "mean_absolute_difference_as_percent_of_the_mean_size": 16.0, "mean_absolute_difference_in_changes_between_members_as_percent_of_their_mean_size": 11.0}}}]}